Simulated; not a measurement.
{"formula": "HfZr2Pd4As4", "space_group": "Pm", "property": "Seebeck coefficient against doping and temperature", "of": {"carriers": "electrons"}, "method": {"name": "Boltzmann equation at a constant relaxation time, on HSE06's bands with spin–orbit coupling, as our own script fitted them to its levels and r²SCAN's", "program": "The DFT code and BoltzTraP2 26.3.1", "known_error": "In our tests on five undoped semimetals at 300 K, it had the wrong sign in two, and missed the measured coefficients by 8 to 79 μV/K, while it gave another, Fe₂VAl, a false gap of about 1 eV. In later tests with the DFT code on ScAs and WSi₂, whose bands overlap by over 1 eV, it had the right signs, and missed their small coefficients by up to 7 μV/K. Our only test on a doped crystal whose bands overlap by over 0.1 eV in r²SCAN was Cu₃SbSe₄, which is really a semiconductor, and there it missed measured coefficients by up to 370 μV/K."}, "notes": ["BoltzTraP2 interpolated the bands from 736 k-points that symmetry leaves distinct, and misses further points near the edges by about 3 meV.", "Each mass is that of one parabolic band with as many electrons and the same conductivity or Seebeck coefficient. Those are of the electrons alone, and count the undoped crystal's own among them.", "The values without an axis are for grains of all orientations side by side. In so low a symmetry the axes are the conductivity's principal ones, which are found anew at each doping and temperature.", "While one sign of carrier conducts, the coefficient depends on how the relaxation time changes with energy, and not on its length. The second set of values has scattering in proportion to the density of states, which in doped crystals missed measurements by more, nearly always falling short, and sometimes had the wrong sign. Among undoped semimetals it had the measured sign in CoSi, NbP, NbAs, TaAs and ScAs, but on r²SCAN's bands not in Fe₂VAl.", "Doping only moves the Fermi level in the static crystal's bands, which is crude at 10²¹ per cm³. Phonon drag and polarons are left out, and whether the crystal can be so doped or so heated isn't calculated."], "caution": "Some of these results are doubtful; see the notes after them.", "structure": {"cell": {"a": 6.624, "b": 3.918, "c": 7.692, "beta": 90.29}, "sites": [["Hf", "1a", 0, 0, 0], ["Zr", "1a", 0.4944, 0, 0.1327], ["Zr", "1b", 0.9215, 0.5, 0.6223], ["Pd", "1a", 0.0881, 0, 0.3727], ["Pd", "1a", 0.6015, 0, 0.7507], ["Pd", "1b", 0.3051, 0.5, 0.8722], ["Pd", "1b", 0.8208, 0.5, 0.2507], ["As", "1a", 0.2048, 0, 0.6858], ["As", "1a", 0.6832, 0, 0.4371], ["As", "1b", 0.2207, 0.5, 0.1952], ["As", "1b", 0.7124, 0.5, 0.9374]], "relaxed_in": "r²SCAN", "starting_structure": "a calculated one from the Open Quantum Materials Database"}, "values": {"net_doping_per_cm3": [1e+18, 1e+19, 1e+20, 1e+21], "seebeck_coefficient_microvolt_per_K": {"300 K": [-4, -4, -7, -14], "600 K": [-2, -3, -8, -26], "900 K": [2, 1, -4, -33]}, "seebeck_coefficient_with_scattering_by_density_of_states_microvolt_per_K": {"300 K": [2, 2, 0, 2], "600 K": [5, 5, 4, 7], "900 K": [7, 7, 7, 13]}, "seebeck_coefficient_by_axis_microvolt_per_K": {"best conducting": {"300 K": [-4, -4, -6, -15], "600 K": [0, 0, -5, -27], "900 K": [10, 9, 3, -30]}, "second": {"300 K": [-2, -2, -8, -14], "600 K": [-2, -3, -10, -29], "900 K": [-5, -6, -12, -38]}, "third": {"300 K": [-10, -10, -10, -5], "600 K": [-9, -9, -8, -17], "900 K": [-6, -6, -6, -30]}}, "conductivity_over_relaxation_time_1e18_per_ohm_m_s": {"300 K": [24, 24, 24, 33], "600 K": [25, 25, 26, 34], "900 K": [28, 28, 28, 34]}, "conductivity_over_relaxation_time_by_axis_1e18_per_ohm_m_s": {"best conducting": {"300 K": [32, 32, 32, 44], "600 K": [34, 34, 34, 44], "900 K": [37, 37, 37, 44]}, "second": {"300 K": [27, 27, 28, 43], "600 K": [29, 29, 29, 42], "900 K": [31, 31, 31, 40]}, "third": {"300 K": [13, 13, 13, 14], "600 K": [14, 14, 14, 15], "900 K": [15, 15, 15, 16]}}, "undoped_seebeck_coefficient_microvolt_per_K": {"300 K": -4, "600 K": -2, "900 K": 2}, "undoped_seebeck_coefficient_with_scattering_by_density_of_states_microvolt_per_K": {"300 K": 2, "600 K": 5, "900 K": 7}, "undoped_seebeck_coefficient_by_axis_microvolt_per_K": {"best conducting": {"300 K": -4, "600 K": 0, "900 K": 10}, "second": {"300 K": -2, "600 K": -2, "900 K": -5}, "third": {"300 K": -10, "600 K": -9, "900 K": -6}}, "undoped_conductivity_over_relaxation_time_1e18_per_ohm_m_s": {"300 K": 24, "600 K": 25, "900 K": 28}, "undoped_conductivity_over_relaxation_time_by_axis_1e18_per_ohm_m_s": {"best conducting": {"300 K": 32, "600 K": 34, "900 K": 37}, "second": {"300 K": 27, "600 K": 29, "900 K": 31}, "third": {"300 K": 13, "600 K": 14, "900 K": 15}}, "undoped_carriers_of_each_sign_per_cm3": {"300 K": 2.3e+20, "600 K": 2.6e+20, "900 K": 3.3e+20}, "fermi_level_above_the_conduction_band_bottom_eV": {"300 K": [0.16, 0.16, 0.18, 0.37], "600 K": [0.15, 0.16, 0.18, 0.36], "900 K": [0.15, 0.15, 0.17, 0.35]}, "conductivity_mass_in_electron_masses": {"300 K": [0.62, 0.62, 0.66, 0.94], "600 K": [0.67, 0.68, 0.7, 0.98], "900 K": [0.77, 0.77, 0.8, 1.1]}, "seebeck_mass_in_electron_masses": {"300 K": [0.71, 0.71, 0.74, 0.78], "600 K": [0.75, 0.75, 0.76, 0.79], "900 K": [0.78, 0.78, 0.79, 0.81]}, "highest_power_factor_over_relaxation_time_1e10_W_per_m_K2_s": {"300 K": 0.62, "600 K": 2.3, "900 K": 3.6}, "doping_at_that_power_factor_per_cm3": {"300 K": 1e+21, "600 K": 1e+21, "900 K": 1e+21}, "seebeck_coefficient_at_that_power_factor_microvolt_per_K": {"300 K": -14, "600 K": -26, "900 K": -33}, "overlap_of_these_bands_eV": 0.45}, "ground_state": {"method": "r²SCAN", "program": "dft", "energy_above_hull_meV_per_atom": 0, "magnetic_order": "none"}, "notes_on_the_results": {"notes": ["The bands are r²SCAN's, corrected by a fit to HSE06's own levels at 66 k-points. Near the edges the fit misses a point that is left out of it by about 12 meV, on average.", "The bands have an overlap of 0.45 eV, against an overlap of 0.34 eV in r²SCAN with spin–orbit coupling. A narrow gap or an overlap can change much with the method, and these results with it. HSE06 was made self-consistent on a thin k-mesh, which can widen a narrow gap by about 0.05 eV.", "Within 0.3 eV of their bottom, the conduction bands have minima at a point near k = (0.03, 0, −0.35) (2 valleys). Here k is in the reciprocal axes of the conventional cell. Valleys with a barrier of under 15 meV between them count as one.", "If the real crystal has a gap, even HSE06 may leave it too narrow or closed, since the structure was relaxed without one, which can move the bonds that set it.", "The undoped crystal's own electrons and holes change the coefficient by 10 μV/K or more up to 10²⁰ per cm³ at 300 K, up to 10²¹ at 600 K and up to 10²¹ at 900 K, and the second set's often at heavier doping and lower temperature too. Those values, of which some even have their sign reversed, hang on the overlap, and on giving electrons and holes the same relaxation time.", "The undoped values hang on the overlap, and the coefficient above all on the assumption that electrons and holes have the same relaxation time. At 300 and 600 K the two sets disagree even in its sign, so the bands alone don't settle it.", "The highest power factor is sought among the dopings of 10¹⁷ to 10²¹ per cm³ that give the coefficient the carriers' own sign, and leave the Fermi level within 0.5 eV of the overlap. At 300, 600 and 900 K it is still rising at one of those limits. At 300, 600 and 900 K its coefficient is under 100 μV/K in size, so the carriers' own conduction of heat would leave a poor thermoelectric."]}, "run_times": {"this_property": ["r²SCAN+SOC single point with band energies, 14 runs (11 atoms, 270 k-points): from 56 s (bands at 82 k-points) to 3.7 min (bands at 81 k-points) on 16 vCPUs, summing to 26 min.", "Gaussian-process model of a hybrid's correction to the bands, 5 runs: 3 to 6 s each on 4 vCPUs (AMD EPYC), summing to 23 s.", "HSE06+SOC single point with band energies, 8 runs (11 atoms, 30 k-points, light settings): from 1.9 min to 5.2 min (both of those: bands at 6 k-points) on 32 vCPUs (Intel Xeon), summing to 27 min.", "BoltzTraP2, band interpolation and Boltzmann transport (11 atoms, 18 bands, 736 irreducible k-points): 50 s on 4 vCPUs (AMD EPYC).", "BoltzTraP2, band interpolation and search for valleys (11 atoms, 18 bands, 736 irreducible k-points): 34 s on 4 vCPUs (AMD EPYC).", "Together these used 21 vCPU-hours."]}}